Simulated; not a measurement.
{"material": "YRh on diamond(001)", "family": "contacts to diamond", "design": {"semiconductor": "diamond", "face": "(001)", "contact": "YRh", "termination": null}, "name": "YRh on diamond(001)", "semiconductor": "diamond", "semiconductor_face": "(001)", "contact": "YRh", "contact_structure": "relaxed from COD 2310893", "contact_space_group": "Pm-3m", "spin": "none, so any magnetic order is left out", "terminating_element": null, "segregated_element": null, "method": "Periodic cells of alternating semiconductor and contact, each with two interfaces and its own orientation of the contact, which takes the strain. The learned potential PET-MAD chose each cell's endings and arrangement. Our DFT code then relaxed all but the semiconductor's middle in r²SCAN (PAW, 480 eV). A barrier joins r²SCAN's Fermi level to the bulk's HSE06 band edges through the electrostatic potential in that middle, with spin–orbit coupling in the valence edge. It and the interface energy are means of the cell's two interfaces. The interface energy is against the bulk semiconductor and the strained contact, whose strain energy is the learned potential's, at the chemical potentials given, which are in the middle of any range that is left free, and against the pure element for any added atoms. That with no reservoir has each cell at the potentials that favour it least, of those that the two crystals allow. A relaxation has settled once its forces are under 0.12 eV/Å and the next step promises under 0.03 eV, or once they are under 0.35 eV/Å and two steps have gained under 0.03 eV.", "check_against_measurements": {"summary": "This method failed its comparison with measurements on such contacts. Against published hole barriers of 38 contacts on bare or terminated diamond, it was 0.62 eV off (root mean square), and 0.31 eV too high on average. The difference between two contacts or terminations was 0.66 eV off, which ties with the 0.67 eV of predicting none. Compounds and interface energies are unchecked. That comparison came before terminated faces were made to keep their order, and a rerun of most of those cases was no better. The calculated gap is 5.30 eV, against a measured 5.47 (as quoted by Baumann and Nemanich, Journal of Applied Physics 83, 2072, 1998). So these values are this method's, and aren't known to be a real contact's.", "properties": {}}, "notes": ["with one cell, the barrier is that of the arrangement found, and another search could give a different one", "every interface is clean and at 0 K; the search lets the outer 3 to 4 Å of each crystal mix, which for a reactive metal can take up most or all of the contact, as that may be only 11 Å thick", "the search is short and can miss the lowest arrangement, and the barriers have no image lowering or band bending", "the k-mesh is shifted to leave out the zone's centre, so states at a band's very edge aren't sampled; a negative barrier means that the Fermi level lies in the band, and its size is rough", "VASP supplied the band edges' small steps from the k-mesh to the true extrema, and the spin–orbit shift"], "electron_barrier_eV": 4.59, "hole_barrier_eV": 0.71, "hse06_band_gap_eV": 5.3, "interface_energy_J_per_m2": 2.82, "interface_energy_with_no_reservoir_J_per_m2": 3.38, "values_are": "means over the cells", "cells_without_a_result": 0, "barrier_standard_error_eV": 0.14, "barrier_standard_error_is": "from the 0.14 eV by which such a contact's cells usually scatter", "chemical_potentials_against_the_elements_eV": {"C": 0.0, "Y": -0.89, "Rh": -0.89}, "cells": [{"contact_face": "(100)", "contact_strains_percent": [4.2, 4.2], "area_angstrom2": 25.4, "formula": "C88Rh8Y10", "electron_barrier_eV": 4.59, "hole_barrier_eV": 0.71, "interface_energy_J_per_m2": 2.82, "k_mesh": [6, 6, 1], "largest_force_eV_per_angstrom": 0.289, "relaxation_settled": true, "thickest_mixed_layer_angstrom": 0.0, "contact_atoms": 18, "contact_atoms_over_3.6_angstrom_from_the_semiconductors": 14, "structure_from_the_learned_potential": {"lattice_angstrom": [[5.035, 0.0, 0.0], [0.0, 5.035, 0.0], [-1.246, 0.015, 35.728]], "species": ["Rh", "Rh", "Y", "Y", "C", "C", "C", "C", "C", "C", "C", "C", "C", "C", "C", "C", "C", "C", "C", "C", "C", "C", "C", "C", "C", "C", "C", "C", "C", "C", "C", "C", "C", "C", "C", "C", "C", "C", "C", "C", "C", "C", "C", "C", "C", "C", "C", "C", "C", "C", "C", "C", "C", "C", "C", "C", "C", "C", "C", "C", "C", "C", "C", "C", "C", "C", "C", "C", "C", "C", "C", "C", "C", "C", "C", "C", "C", "C", "C", "C", "C", "C", "C", "C", "C", "C", "C", "C", "C", "C", "C", "C", "Y", "Y", "Rh", "Rh", "Y", "Y", "Rh", "Rh", "Y", "Y", "Rh", "Rh", "Y", "Y"], "cartesian_positions_angstrom": [[1.265, 0.009, -13.459], [3.78, 2.526, -13.4], [3.786, 0.012, -11.642], [1.267, 2.527, -11.318], [0.013, 4.206, -9.736], [2.52, 0.848, -9.738], [0.02, 0.847, -9.738], [2.515, 4.209, -9.737], [3.786, 1.17, -8.921], [3.781, 3.875, -8.923], [1.265, 3.886, -8.918], [1.269, 1.169, -8.92], [3.775, 2.523, -8.105], [1.26, 2.526, -8.09], [3.783, 0.004, -7.916], [1.262, 5.048, -7.906], [0.003, 2.524, -7.175], [2.515, 2.523, -7.172], [2.524, 0.007, -7.069], [0.002, 0.007, -7.065], [2.524, 3.769, -6.227], [0.003, 1.282, -6.223], [0.002, 3.766, -6.225], [2.525, 1.279, -6.226], [3.779, 3.76, -5.336], [1.266, 1.28, -5.34], [3.782, 1.272, -5.335], [1.263, 3.766, -5.338], [3.776, 5.034, -4.454], [1.259, 0.006, -4.457], [1.26, 2.522, -4.44], [3.775, 2.517, -4.44], [2.518, 2.518, -3.561], [2.518, 0.0, -3.561], [0.0, 2.518, -3.561], [0.0, 0.0, -3.561], [2.518, 3.777, -2.67], [2.518, 1.259, -2.67], [0.0, 3.777, -2.67], [0.0, 1.259, -2.67], [3.777, 1.259, -1.78], [3.777, 3.777, -1.78], [1.259, 1.259, -1.78], [1.259, 3.777, -1.78], [3.777, 2.518, -0.89], [3.777, 5.036, -0.89], [1.259, 2.518, -0.89], [1.259, 5.036, -0.89], [0.0, 0.0, 0.0], [0.0, 2.518, 0.0], [2.518, 0.0, 0.0], [2.518, 2.518, 0.0], [0.0, 1.259, 0.89], [0.0, 3.777, 0.89], [2.518, 1.259, 0.89], [2.518, 3.777, 0.89], [1.259, 3.777, 1.78], [1.259, 1.259, 1.78], [3.777, 3.777, 1.78], [3.777, 1.259, 1.78], [1.259, 0.0, 2.67], [1.259, 2.518, 2.67], [3.777, 0.0, 2.67], [3.777, 2.518, 2.67], [2.518, 2.518, 3.561], [2.518, 0.0, 3.561], [5.036, 2.518, 3.561], [5.036, 0.0, 3.561], [2.524, 3.762, 4.45], [2.52, 1.273, 4.449], [0.007, 3.762, 4.449], [0.002, 1.274, 4.45], [3.783, 3.763, 5.338], [1.265, 3.765, 5.339], [3.778, 1.272, 5.34], [1.262, 1.274, 5.338], [1.265, 5.036, 6.18], [3.779, 5.034, 6.178], [3.772, 2.52, 6.284], [1.252, 2.518, 6.285], [2.522, 5.034, 7.026], [0.004, 5.041, 7.02], [-0.006, 2.528, 7.203], [2.511, 2.512, 7.218], [2.512, 1.162, 8.036], [-0.002, 3.883, 8.034], [2.52, 3.866, 8.03], [-0.004, 1.167, 8.028], [1.242, 0.834, 8.848], [1.254, 4.195, 8.848], [3.784, 0.838, 8.848], [3.782, 4.198, 8.853], [-0.002, 2.515, 10.436], [2.517, 5.037, 10.758], [2.522, 2.523, 12.514], [0.002, 0.007, 12.576], [2.526, 0.008, 14.104], [0.008, 2.527, 14.022], [0.008, 0.012, 15.784], [2.527, 2.529, 15.773], [2.529, 0.014, 17.421], [0.012, 2.532, 17.421], [0.014, 0.017, 19.056], [2.532, 2.534, 19.066], [2.537, 0.019, 20.739], [0.019, 2.538, 20.822]]}, "structure_relaxed_in_r2scan": {"lattice_angstrom": [[5.035, 0.0, 0.0], [0.0, 5.035, 0.0], [-1.248, 0.006, 35.566]], "species": ["Rh", "Rh", "Y", "Y", "C", "C", "C", "C", "C", "C", "C", "C", "C", "C", "C", "C", "C", "C", "C", "C", "C", "C", "C", "C", "C", "C", "C", "C", "C", "C", "C", "C", "C", "C", "C", "C", "C", "C", "C", "C", "C", "C", "C", "C", "C", "C", "C", "C", "C", "C", "C", "C", "C", "C", "C", "C", "C", "C", "C", "C", "C", "C", "C", "C", "C", "C", "C", "C", "C", "C", "C", "C", "C", "C", "C", "C", "C", "C", "C", "C", "C", "C", "C", "C", "C", "C", "C", "C", "C", "C", "C", "C", "Y", "Y", "Rh", "Rh", "Y", "Y", "Rh", "Rh", "Y", "Y", "Rh", "Rh", "Y", "Y"], "cartesian_positions_angstrom": [[1.258, 0.002, -13.451], [3.777, 2.52, -13.42], [3.776, 0.002, -11.593], [1.259, 2.519, -11.25], [0.006, 4.173, -9.746], [2.511, 0.866, -9.742], [0.009, 0.861, -9.746], [2.513, 4.175, -9.742], [3.78, 1.178, -8.922], [3.778, 3.856, -8.923], [1.258, 3.867, -8.918], [1.257, 1.165, -8.916], [3.773, 2.518, -8.105], [1.257, 2.517, -8.091], [3.779, -0.002, -7.931], [1.26, 5.033, -7.922], [-0.002, 2.52, -7.176], [2.514, 2.52, -7.172], [2.521, -0.001, -7.077], [0.001, -0.001, -7.075], [2.518, 3.764, -6.23], [-0.002, 1.273, -6.236], [0.0, 3.762, -6.233], [2.519, 1.272, -6.232], [3.778, 3.767, -5.342], [1.257, 1.27, -5.343], [3.779, 1.273, -5.342], [1.258, 3.762, -5.342], [3.775, 5.038, -4.457], [1.26, -0.002, -4.459], [1.261, 2.517, -4.451], [3.774, 2.52, -4.45], [2.518, 2.518, -3.561], [2.518, 0.0, -3.561], [0.0, 2.518, -3.561], [0.0, 0.0, -3.561], [2.518, 3.777, -2.67], [2.518, 1.259, -2.67], [0.0, 3.777, -2.67], [0.0, 1.259, -2.67], [3.777, 1.259, -1.78], [3.777, 3.777, -1.78], [1.259, 1.259, -1.78], [1.259, 3.777, -1.78], [3.777, 2.518, -0.89], [3.777, 5.036, -0.89], [1.259, 2.518, -0.89], [1.259, 5.036, -0.89], [0.0, 0.0, 0.0], [0.0, 2.518, 0.0], [2.518, 0.0, 0.0], [2.518, 2.518, 0.0], [0.0, 1.259, 0.89], [0.0, 3.777, 0.89], [2.518, 1.259, 0.89], [2.518, 3.777, 0.89], [1.259, 3.777, 1.78], [1.259, 1.259, 1.78], [3.777, 3.777, 1.78], [3.777, 1.259, 1.78], [1.259, 0.0, 2.67], [1.259, 2.518, 2.67], [3.777, 0.0, 2.67], [3.777, 2.518, 2.67], [2.518, 2.518, 3.561], [2.518, 0.0, 3.561], [5.036, 2.518, 3.561], [5.036, 0.0, 3.561], [2.519, 3.763, 4.45], [2.52, 1.271, 4.45], [-0.003, 3.765, 4.451], [-0.003, 1.27, 4.45], [3.775, 3.762, 5.347], [1.259, 3.762, 5.339], [3.775, 1.274, 5.345], [1.259, 1.269, 5.337], [1.26, 5.034, 6.179], [3.774, 5.036, 6.186], [3.776, 2.517, 6.288], [1.263, 2.514, 6.274], [2.514, 5.035, 7.044], [0.002, 5.036, 7.031], [0.007, 2.519, 7.192], [2.514, 2.52, 7.214], [2.523, 1.18, 8.034], [-0.0, 3.865, 8.025], [2.515, 3.856, 8.037], [0.002, 1.172, 8.023], [1.254, 0.862, 8.851], [1.249, 4.174, 8.856], [3.789, 0.858, 8.854], [3.784, 4.169, 8.855], [0.0, 2.515, 10.362], [2.518, 5.034, 10.703], [2.524, 2.52, 12.536], [0.004, 0.004, 12.567], [2.524, 0.004, 14.069], [0.007, 2.522, 13.984], [0.008, 0.006, 15.724], [2.526, 2.523, 15.722], [2.526, 0.006, 17.343], [0.009, 2.524, 17.344], [0.009, 0.007, 18.964], [2.527, 2.525, 18.966], [2.528, 0.008, 20.615], [0.01, 2.526, 20.702]]}}], "notes_on_the_results": {"notes": ["the search could add or remove atoms at the chemical potentials given, as if from a reservoir, and the interface energy includes what that gained; had the two crystals been their only source, with pure elements left over, the same cells would give 3.38 J/m², or less if those elements reacted in turn"]}, "run_times": ["structure search with the learned potential PET-MAD, 3 runs (106 to 250 atoms): 614 to 1,306 s each on 16 vCPUs (AMD EPYC).", "r²SCAN relaxation in our DFT code (106 atoms): 338 s on 16 vCPUs (Intel Xeon).", "r²SCAN single point in our DFT code (106 atoms): 213 s on 16 vCPUs (Intel Xeon)."]}